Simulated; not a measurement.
{"material": "amorphous Mg₀.₆Ti₀.₄O₁.₄ on GaN", "family": "amorphous insulators on GaN and silicon carbide", "design": {"channel": "GaN", "host": "Mg", "guest": "Ti", "share": 0.4, "nitrogen": 0}, "what": "one periodic stack of amorphous Mg₀.₆Ti₀.₄O₁.₄ and GaN(0001), with two interfaces", "formula": "Ga120Mg30Ti20H18N120O79", "method": "Quenched from the melt with the learned potential PET-MAD, and partly relaxed in r²SCAN with the channel's inner planes held. The barriers use this stack's line-up, HSE06 edges for the channel, and dielectric-dependent PBE0 edges for the vibrating glass. The channel is two mirrored halves, whose backs are capped with hydrogen and face each other across a gap.", "check_against_measurements": {"summary": "Barriers for holes were compared with 18 photoemission values from three groups, mostly of simple oxides on GaN. A change of insulator within one group's values was 0.63 eV off, against 1.03 eV for predicting no change, but among the metal oxides alone it was hardly better than predicting no change. Barriers for electrons failed the same check (1.6 eV off, no better than no change), and oxynitrides, the interface's own dipole and the other properties are unchecked.", "properties": {"barrier for holes": {"bar": "missed, with an error in a change of 0.63 eV, where 0.5 was allowed and predicting no change gives 1.03", "least_change_taken_as_resolved": "0.65 eV"}}, "failed": {"barrier for electrons": "an error in a change of 1.63 eV, against a bar of 0.50 and 1.60 for predicting no change"}}, "known_limit": "Against 12 measured cases on GaN and SiC, ten of this method's conduction edges were within about 0.8 eV, as often high as low. MgO's was about 3 eV too low, and that of an oxide of Al and Ti 1.5 eV too high. So a change in the barrier for electrons between insulators was no better than predicting none.", "caveats": ["By our own rule, a cell is partly crystallised if its cations' strongest Bragg peak is over half a perfect crystal's. Glassy ones have 0.15 to 0.4 of it, and some lie between.", "The hybrid's gaps of these glasses can miss those of real films by about 2 eV either way. Silica's is 9.9 eV against a measured 8.9 (Afanas'ev and Stesmans, 2000), and MgO's barriers on GaN are 2.3 eV for holes and 0.1 for electrons, against a measured 1.2 and 2.8 (Supardan and colleagues, 2019)."], "why_null": "On GaN, this method put the conduction edge about 3 eV too low for MgO, and 1.5 eV too high for an oxide of Al and Ti, so it gives no barrier for electrons for insulators like those.", "against_photoemission": "This very pair wasn't compared. In the check's MgO on GaN, the insulator's conduction edge over the channel's valence edge is 2.91 eV below one group's measured value, and the barrier for holes is 1.12 eV above one group's measured value. This design may miss by another amount.", "quench_ps": 13.8, "partly_crystallised": false, "strongest_bragg_peak_of_the_cations": 0.403, "barriers_ev": {"electrons": null, "holes": 1.581}, "r2scan_gap_at_one_k_point_ev": 2.281, "largest_force_left_ev_angstrom": 0.096, "structure_from_learned_potential": {"lattice_angstrom": [[9.567, 5.524, 0.0], [-9.567, 5.524, 0.0], [0.0, 0.0, 46.302]], "sites_fractional": [["Ga", 0.9985, 0.4998, 0.6046], ["Ga", 0.1662, 0.8349, 0.606], ["Ga", 0.9981, 0.9999, 0.6065], ["Ga", 0.1666, 0.3342, 0.6058], ["Ga", 0.333, 0.6676, 0.6049], ["Ga", 0.3319, 0.1687, 0.6059], ["Ga", 0.497, 0.4995, 0.6046], ["Ga", 0.6656, 0.8325, 0.6062], ["Ga", 0.4995, 0.0028, 0.6062], ["Ga", 0.6655, 0.3327, 0.6054], ["Ga", 0.8309, 0.6684, 0.6049], ["Ga", 0.8332, 0.1664, 0.6078], ["N", 0.1659, 0.6684, 0.5918], ["N", 0.3321, 0.0013, 0.5924], ["N", 0.1636, 0.1651, 0.5921], ["N", 0.3308, 0.5005, 0.5914], ["N", 0.4998, 0.8356, 0.5925], ["N", 0.4991, 0.3331, 0.5916], ["N", 0.6632, 0.6665, 0.5911], ["N", 0.8325, 0.0001, 0.5926], ["N", 0.6685, 0.1676, 0.5921], ["N", 0.832, 0.5012, 0.592], ["N", 0.9999, 0.8347, 0.5923], ["N", 0.999, 0.3325, 0.5924], ["Ga", 0.1667, 0.6671, 0.5498], ["Ga", 0.3334, 0.0003, 0.5501], ["Ga", 0.1662, 0.1661, 0.55], ["Ga", 0.3328, 0.4999, 0.5496], ["Ga", 0.5004, 0.834, 0.5501], ["Ga", 0.4999, 0.3331, 0.5497], ["Ga", 0.6661, 0.6668, 0.5496], ["Ga", 0.8334, 0.0003, 0.5504], ["Ga", 0.6674, 0.1667, 0.5502], ["Ga", 0.8329, 0.5001, 0.5498], ["Ga", 0.0003, 0.8339, 0.55], ["Ga", 0.9996, 0.3325, 0.5502], ["N", 0.0, 0.5, 0.5361], ["N", 0.1667, 0.8333, 0.5361], ["N", 0.0, 0.0, 0.5361], ["N", 0.1667, 0.3333, 0.5361], ["N", 0.3333, 0.6667, 0.5361], ["N", 0.3333, 0.1667, 0.5361], ["N", 0.5, 0.5, 0.5361], ["N", 0.6667, 0.8333, 0.5361], ["N", 0.5, 0.0, 0.5361], ["N", 0.6667, 0.3333, 0.5361], ["N", 0.8333, 0.6667, 0.5361], ["N", 0.8333, 0.1667, 0.5361], ["Ga", 0.0, 0.5, 0.4938], ["Ga", 0.1667, 0.8333, 0.4938], ["Ga", 0.0, 0.0, 0.4938], ["Ga", 0.1667, 0.3333, 0.4938], ["Ga", 0.3333, 0.6667, 0.4938], ["Ga", 0.3333, 0.1667, 0.4938], ["Ga", 0.5, 0.5, 0.4938], ["Ga", 0.6667, 0.8333, 0.4938], ["Ga", 0.5, 0.0, 0.4938], ["Ga", 0.6667, 0.3333, 0.4938], ["Ga", 0.8333, 0.6667, 0.4938], ["Ga", 0.8333, 0.1667, 0.4938], ["N", 0.1667, 0.6667, 0.48], ["N", 0.3333, 1.0, 0.48], ["N", 0.1667, 0.1667, 0.48], ["N", 0.3333, 0.5, 0.48], ["N", 0.5, 0.8333, 0.48], ["N", 0.5, 0.3333, 0.48], ["N", 0.6667, 0.6667, 0.48], ["N", 0.8333, 1.0, 0.48], ["N", 0.6667, 0.1667, 0.48], ["N", 0.8333, 0.5, 0.48], ["N", 0.0, 0.8333, 0.48], ["N", 1.0, 0.3333, 0.48], ["Ga", 0.1667, 0.6667, 0.4377], ["Ga", 0.3333, 1.0, 0.4377], ["Ga", 0.1667, 0.1667, 0.4377], ["Ga", 0.3333, 0.5, 0.4377], ["Ga", 0.5, 0.8333, 0.4377], ["Ga", 0.5, 0.3333, 0.4377], ["Ga", 0.6667, 0.6667, 0.4377], ["Ga", 0.8333, 1.0, 0.4377], ["Ga", 0.6667, 0.1667, 0.4377], ["Ga", 0.8333, 0.5, 0.4377], ["Ga", 0.0, 0.8333, 0.4377], ["Ga", 1.0, 0.3333, 0.4377], ["N", 0.0, 0.5, 0.4239], ["N", 0.1667, 0.8333, 0.4239], ["N", 0.0, 0.0, 0.4239], ["N", 0.1667, 0.3333, 0.4239], ["N", 0.3333, 0.6667, 0.4239], ["N", 0.3333, 0.1667, 0.4239], ["N", 0.5, 0.5, 0.4239], ["N", 0.6667, 0.8333, 0.4239], ["N", 0.5, 0.0, 0.4239], ["N", 0.6667, 0.3333, 0.4239], ["N", 0.8333, 0.6667, 0.4239], ["N", 0.8333, 0.1667, 0.4239], ["Ga", 0.0, 0.5, 0.3816], ["Ga", 0.1667, 0.8333, 0.3816], ["Ga", 0.0, 0.0, 0.3816], ["Ga", 0.1667, 0.3333, 0.3816], ["Ga", 0.3333, 0.6667, 0.3816], ["Ga", 0.3333, 0.1667, 0.3816], ["Ga", 0.5, 0.5, 0.3816], ["Ga", 0.6667, 0.8333, 0.3816], ["Ga", 0.5, 0.0, 0.3816], ["Ga", 0.6667, 0.3333, 0.3816], ["Ga", 0.8333, 0.6667, 0.3816], ["Ga", 0.8333, 0.1667, 0.3816], ["N", 0.1667, 0.6667, 0.3678], ["N", 0.3333, 1.0, 0.3678], ["N", 0.1667, 0.1667, 0.3678], ["N", 0.3333, 0.5, 0.3678], ["N", 0.5, 0.8333, 0.3678], ["N", 0.5, 0.3333, 0.3678], ["N", 0.6667, 0.6667, 0.3678], ["N", 0.8333, 1.0, 0.3678], ["N", 0.6667, 0.1667, 0.3678], ["N", 0.8333, 0.5, 0.3678], ["N", 0.0, 0.8333, 0.3678], ["N", 1.0, 0.3333, 0.3678], ["H", 0.3333, 1.0, 0.3458], ["H", 0.1667, 0.1667, 0.3458], ["H", 0.3333, 0.5, 0.3458], ["H", 0.5, 0.8333, 0.3458], ["H", 0.6667, 0.6667, 0.3458], ["H", 0.6667, 0.1667, 0.3458], ["H", 0.8333, 0.5, 0.3458], ["H", 0.0, 0.8333, 0.3458], ["H", 1.0, 0.3333, 0.3458], ["Ga", 0.0028, 0.5011, 0.9987], ["Ga", 0.1683, 0.8357, 0.9993], ["Ga", 0.0014, 0.0019, 0.0005], ["Ga", 0.1653, 0.3361, 0.001], ["Ga", 0.338, 0.6706, 0.0005], ["Ga", 0.3325, 0.1678, 0.9993], ["Ga", 0.502, 0.5031, 0.9998], ["Ga", 0.672, 0.8352, 0.0018], ["Ga", 0.5036, 0.0048, 0.0006], ["Ga", 0.6651, 0.3352, 0.9976], ["Ga", 0.8354, 0.6669, 0.0002], ["Ga", 0.8327, 0.171, 0.9972], ["N", 0.1687, 0.668, 0.0135], ["N", 0.3349, 0.003, 0.0138], ["N", 0.1668, 0.1679, 0.0136], ["N", 0.3344, 0.5025, 0.0142], ["N", 0.5049, 0.8369, 0.0139], ["N", 0.4996, 0.3339, 0.0133], ["N", 0.6698, 0.6676, 0.0142], ["N", 0.8361, 0.0057, 0.0134], ["N", 0.6684, 0.1722, 0.0135], ["N", 0.834, 0.5, 0.0125], ["N", 0.0008, 0.8346, 0.0137], ["N", 0.9982, 0.3346, 0.0139], ["Ga", 0.1666, 0.6665, 0.0557], ["Ga", 0.3335, 0.0005, 0.0558], ["Ga", 0.1671, 0.1669, 0.056], ["Ga", 0.3336, 0.5003, 0.0561], ["Ga", 0.5004, 0.8338, 0.0562], ["Ga", 0.5003, 0.3331, 0.0555], ["Ga", 0.667, 0.6663, 0.0563], ["Ga", 0.8341, 0.0019, 0.0558], ["Ga", 0.6676, 0.1681, 0.0555], ["Ga", 0.8333, 0.4993, 0.0553], ["Ga", 0.0003, 0.8334, 0.056], ["Ga", 0.9992, 0.3333, 0.0557], ["N", 0.0, 0.5, 0.0699], ["N", 0.1667, 0.8333, 0.0699], ["N", 0.0, 0.0, 0.0699], ["N", 0.1667, 0.3333, 0.0699], ["N", 0.3333, 0.6667, 0.0699], ["N", 0.3333, 0.1667, 0.0699], ["N", 0.5, 0.5, 0.0699], ["N", 0.6667, 0.8333, 0.0699], ["N", 0.5, 0.0, 0.0699], ["N", 0.6667, 0.3333, 0.0699], ["N", 0.8333, 0.6667, 0.0699], ["N", 0.8333, 0.1667, 0.0699], ["Ga", 0.0, 0.5, 0.1122], ["Ga", 0.1667, 0.8333, 0.1122], ["Ga", 0.0, 0.0, 0.1122], ["Ga", 0.1667, 0.3333, 0.1122], ["Ga", 0.3333, 0.6667, 0.1122], ["Ga", 0.3333, 0.1667, 0.1122], ["Ga", 0.5, 0.5, 0.1122], ["Ga", 0.6667, 0.8333, 0.1122], ["Ga", 0.5, 0.0, 0.1122], ["Ga", 0.6667, 0.3333, 0.1122], ["Ga", 0.8333, 0.6667, 0.1122], ["Ga", 0.8333, 0.1667, 0.1122], ["N", 0.1667, 0.6667, 0.126], ["N", 0.3333, 1.0, 0.126], ["N", 0.1667, 0.1667, 0.126], ["N", 0.3333, 0.5, 0.126], ["N", 0.5, 0.8333, 0.126], ["N", 0.5, 0.3333, 0.126], ["N", 0.6667, 0.6667, 0.126], ["N", 0.8333, 1.0, 0.126], ["N", 0.6667, 0.1667, 0.126], ["N", 0.8333, 0.5, 0.126], ["N", 0.0, 0.8333, 0.126], ["N", 1.0, 0.3333, 0.126], ["Ga", 0.1667, 0.6667, 0.1683], ["Ga", 0.3333, 1.0, 0.1683], ["Ga", 0.1667, 0.1667, 0.1683], ["Ga", 0.3333, 0.5, 0.1683], ["Ga", 0.5, 0.8333, 0.1683], ["Ga", 0.5, 0.3333, 0.1683], ["Ga", 0.6667, 0.6667, 0.1683], ["Ga", 0.8333, 1.0, 0.1683], ["Ga", 0.6667, 0.1667, 0.1683], ["Ga", 0.8333, 0.5, 0.1683], ["Ga", 0.0, 0.8333, 0.1683], ["Ga", 1.0, 0.3333, 0.1683], ["N", 0.0, 0.5, 0.1821], ["N", 0.1667, 0.8333, 0.1821], ["N", 0.0, 0.0, 0.1821], ["N", 0.1667, 0.3333, 0.1821], ["N", 0.3333, 0.6667, 0.1821], ["N", 0.3333, 0.1667, 0.1821], ["N", 0.5, 0.5, 0.1821], ["N", 0.6667, 0.8333, 0.1821], ["N", 0.5, 0.0, 0.1821], ["N", 0.6667, 0.3333, 0.1821], ["N", 0.8333, 0.6667, 0.1821], ["N", 0.8333, 0.1667, 0.1821], ["Ga", 0.0, 0.5, 0.2244], ["Ga", 0.1667, 0.8333, 0.2244], ["Ga", 0.0, 0.0, 0.2244], ["Ga", 0.1667, 0.3333, 0.2244], ["Ga", 0.3333, 0.6667, 0.2244], ["Ga", 0.3333, 0.1667, 0.2244], ["Ga", 0.5, 0.5, 0.2244], ["Ga", 0.6667, 0.8333, 0.2244], ["Ga", 0.5, 0.0, 0.2244], ["Ga", 0.6667, 0.3333, 0.2244], ["Ga", 0.8333, 0.6667, 0.2244], ["Ga", 0.8333, 0.1667, 0.2244], ["N", 0.1667, 0.6667, 0.2382], ["N", 0.3333, 1.0, 0.2382], ["N", 0.1667, 0.1667, 0.2382], ["N", 0.3333, 0.5, 0.2382], ["N", 0.5, 0.8333, 0.2382], ["N", 0.5, 0.3333, 0.2382], ["N", 0.6667, 0.6667, 0.2382], ["N", 0.8333, 1.0, 0.2382], ["N", 0.6667, 0.1667, 0.2382], ["N", 0.8333, 0.5, 0.2382], ["N", 0.0, 0.8333, 0.2382], ["N", 1.0, 0.3333, 0.2382], ["H", 0.3333, 1.0, 0.2602], ["H", 0.1667, 0.1667, 0.2602], ["H", 0.3333, 0.5, 0.2602], ["H", 0.5, 0.8333, 0.2602], ["H", 0.6667, 0.6667, 0.2602], ["H", 0.6667, 0.1667, 0.2602], ["H", 0.8333, 0.5, 0.2602], ["H", 0.0, 0.8333, 0.2602], ["H", 1.0, 0.3333, 0.2602], ["Mg", 0.849, 0.5086, 0.9393], ["Mg", 0.184, 0.3207, 0.7283], ["O", 0.3253, 0.7925, 0.7539], ["O", 0.792, 0.4436, 0.7879], ["O", 0.0531, 0.2136, 0.908], ["O", 0.364, 0.4881, 0.6947], ["O", 0.298, 0.9511, 0.7957], ["O", 0.8706, 0.5055, 0.6967], ["O", 0.7344, 0.5466, 0.8678], ["O", 0.3357, 0.3548, 0.9149], ["Mg", 0.5047, 0.9932, 0.7656], ["Mg", 0.6655, 0.1819, 0.9373], ["O", 0.255, 0.4089, 0.8553], ["Ti", 0.8257, 0.441, 0.8764], ["Ti", 0.8422, 0.6232, 0.7817], ["O", 0.6673, 0.3364, 0.6456], ["Mg", 0.342, 0.0021, 0.9442], ["O", 0.3557, 0.6804, 0.9598], ["O", 0.5241, 0.7997, 0.6989], ["O", 0.2921, 0.8064, 0.9076], ["O", 0.1778, 0.3173, 0.6452], ["Mg", 0.4791, 0.5515, 0.7854], ["O", 0.3209, 0.1622, 0.9583], ["O", 0.9454, 0.2547, 0.7985], ["O", 0.0091, 0.8492, 0.7827], ["O", 0.3297, 0.1738, 0.6458], ["O", 0.4104, 0.1954, 0.8305], ["Mg", 0.8541, 0.3486, 0.8167], ["O", 0.963, 0.6125, 0.8992], ["O", 0.8399, 0.6757, 0.9588], ["O", 0.0112, 0.5108, 0.9583], ["Mg", 0.6606, 0.995, 0.6703], ["O", 0.0082, 0.5068, 0.6447], ["O", 0.5048, 0.6275, 0.7425], ["Ti", 0.3629, 0.6064, 0.8428], ["O", 0.0043, 0.3385, 0.6966], ["O", 0.1752, 0.5005, 0.7444], ["Mg", 0.971, 0.8882, 0.8239], ["O", 0.7994, 0.9508, 0.6941], ["O", 0.6212, 0.1411, 0.7951], ["O", 0.4837, 0.4925, 0.6443], ["O", 0.0316, 0.1531, 0.7547], ["Ti", 0.6985, 0.6234, 0.8348], ["O", 0.9643, 0.4786, 0.8502], ["O", 0.8049, 0.3428, 0.9092], ["O", 0.8412, 0.1685, 0.6477], ["O", 0.6647, 0.8292, 0.6462], ["Ti", 0.2437, 0.6317, 0.7753], ["O", 0.512, 0.0069, 0.9607], ["O", 0.4764, 0.0961, 0.9103], ["Mg", 0.9971, 0.9577, 0.7473], ["O", 0.8274, 0.1903, 0.9583], ["O", 0.674, 0.6393, 0.6928], ["O", 0.5135, 0.0275, 0.6456], ["Mg", 0.9213, 0.7486, 0.8799], ["O", 0.4988, 0.7144, 0.8654], ["Ti", 0.6732, 0.8405, 0.7256], ["Ti", 0.355, 0.1494, 0.7264], ["O", 0.27, 0.362, 0.7927], ["Ti", 0.1714, 0.8532, 0.7706], ["Mg", 0.3447, 0.6571, 0.7178], ["Mg", 0.0066, 0.1826, 0.6703], ["O", 0.4928, 0.5007, 0.9608], ["O", 0.3239, 0.6665, 0.6452], ["Mg", 0.1683, 0.9877, 0.6698], ["O", 0.3725, 0.3277, 0.7389], ["O", 0.9624, 0.8143, 0.6923], ["O", 0.183, 0.5036, 0.9116], ["Mg", 0.268, 0.9932, 0.8371], ["Ti", 0.5182, 0.4893, 0.7213], ["O", 0.9617, 0.6575, 0.7448], ["Ti", 0.091, 0.2209, 0.7939], ["Ti", 0.3218, 0.3274, 0.6687], ["O", 0.9889, 0.9855, 0.6478], ["O", 0.0908, 0.0941, 0.8178], ["O", 0.83, 0.8242, 0.9063], ["Ti", 0.5191, 0.1671, 0.6702], ["O", 0.8827, 0.6589, 0.8208], ["O", 0.6581, 0.1724, 0.689], ["Mg", 0.8368, 0.3358, 0.6678], ["Mg", 0.1478, 0.6307, 0.8864], ["O", 0.6749, 0.9736, 0.7494], ["O", 0.1837, 0.8392, 0.9604], ["Ti", 0.8467, 0.6504, 0.7161], ["Mg", 0.1529, 0.1736, 0.9421], ["Mg", 0.3306, 0.5001, 0.9455], ["O", 0.1664, 0.8245, 0.6465], ["O", 0.5038, 0.5222, 0.8286], ["Mg", 0.1882, 0.6814, 0.9441], ["O", 0.6574, 0.3463, 0.9568], ["O", 0.8553, 0.3272, 0.7426], ["Mg", 0.5307, 0.8508, 0.9456], ["O", 0.2369, 0.6639, 0.8485], ["O", 0.4939, 0.3352, 0.6894], ["Ti", 0.9904, 0.459, 0.7201], ["O", 0.6882, 0.8339, 0.9607], ["O", 0.1583, 0.3363, 0.9613], ["O", 0.8063, 0.6758, 0.644], ["O", 0.1959, 0.9946, 0.742], ["Mg", 0.6531, 0.4951, 0.663], ["O", 0.4976, 0.1533, 0.7444], ["O", 0.678, 0.4965, 0.7379], ["O", 0.1722, 0.6418, 0.6978], ["Mg", 0.3442, 0.327, 0.8301], ["Mg", 0.8444, 0.1608, 0.7613], ["Ti", 0.8409, 0.833, 0.9449], ["Mg", 0.9953, 0.3328, 0.9385], ["Mg", 0.0692, 0.6703, 0.8323], ["O", 0.1817, 0.1943, 0.6937], ["Mg", 0.4794, 0.3395, 0.9421], ["O", 0.0878, 0.8481, 0.8513], ["O", 0.3771, 0.647, 0.8005], ["Ti", 0.4525, 0.9447, 0.8911], ["Ti", 0.5515, 0.1555, 0.8301], ["Ti", 0.8359, 0.83, 0.6678], ["Ti", 0.2022, 0.3626, 0.8941], ["Mg", 0.684, 0.8356, 0.8817], ["O", 0.786, 0.8055, 0.8472], ["O", 0.3509, 0.0561, 0.6927], ["O", 0.9958, 0.9924, 0.9591], ["O", 0.7057, 0.2862, 0.8482], ["Mg", 0.6805, 0.3241, 0.7554], ["O", 0.8098, 0.7969, 0.7385], ["O", 0.5974, 0.9251, 0.9053], ["O", 0.4474, 0.9904, 0.8516], ["Mg", 0.4931, 0.6614, 0.6663], ["O", 0.6872, 0.6326, 0.7908], ["O", 0.1124, 0.6638, 0.7904], ["Ti", 0.1642, 0.6615, 0.6604]]}, "structure_after_r2scan": {"lattice_angstrom": [[9.567, 5.524, 0.0], [-9.567, 5.524, 0.0], [0.0, 0.0, 46.302]], "sites_fractional": [["Ga", 0.9989, 0.4973, 0.6051], ["Ga", 0.1666, 0.8323, 0.6064], ["Ga", 0.9986, 0.9974, 0.6067], ["Ga", 0.1671, 0.3318, 0.6058], ["Ga", 0.3336, 0.6654, 0.6053], ["Ga", 0.3324, 0.1663, 0.6059], ["Ga", 0.4972, 0.4971, 0.6047], ["Ga", 0.6661, 0.8302, 0.6065], ["Ga", 0.5001, 0.0002, 0.6064], ["Ga", 0.6659, 0.3302, 0.6056], ["Ga", 0.8311, 0.6659, 0.6052], ["Ga", 0.8337, 0.1639, 0.6081], ["N", 0.1663, 0.666, 0.5922], ["N", 0.3326, 0.9989, 0.5926], ["N", 0.1641, 0.163, 0.5922], ["N", 0.3313, 0.4986, 0.5916], ["N", 0.5003, 0.8334, 0.5927], ["N", 0.4997, 0.331, 0.5918], ["N", 0.6636, 0.6644, 0.5914], ["N", 0.833, 0.998, 0.5929], ["N", 0.669, 0.1655, 0.5924], ["N", 0.8325, 0.499, 0.5923], ["N", 0.0003, 0.8324, 0.5926], ["N", 0.9994, 0.3304, 0.5926], ["Ga", 0.1667, 0.6669, 0.5499], ["Ga", 0.3334, 0.9999, 0.5503], ["Ga", 0.1662, 0.1659, 0.5501], ["Ga", 0.3329, 0.4997, 0.5497], ["Ga", 0.5005, 0.8337, 0.5503], ["Ga", 0.5001, 0.3329, 0.5498], ["Ga", 0.6662, 0.6667, 0.5497], ["Ga", 0.8334, 0.0001, 0.5505], ["Ga", 0.6675, 0.1665, 0.5503], ["Ga", 0.833, 0.4999, 0.55], ["Ga", 0.0003, 0.8336, 0.5502], ["Ga", 0.9996, 0.3323, 0.5503], ["N", 0.0, 0.5, 0.5361], ["N", 0.1667, 0.8333, 0.5361], ["N", 0.0, 0.0, 0.5361], ["N", 0.1667, 0.3333, 0.5361], ["N", 0.3333, 0.6667, 0.5361], ["N", 0.3333, 0.1667, 0.5361], ["N", 0.5, 0.5, 0.5361], ["N", 0.6667, 0.8333, 0.5361], ["N", 0.5, 0.0, 0.5361], ["N", 0.6667, 0.3333, 0.5361], ["N", 0.8333, 0.6667, 0.5361], ["N", 0.8333, 0.1667, 0.5361], ["Ga", 0.0, 0.5, 0.4938], ["Ga", 0.1667, 0.8333, 0.4938], ["Ga", 0.0, 0.0, 0.4938], ["Ga", 0.1667, 0.3333, 0.4938], ["Ga", 0.3333, 0.6667, 0.4938], ["Ga", 0.3333, 0.1667, 0.4938], ["Ga", 0.5, 0.5, 0.4938], ["Ga", 0.6667, 0.8333, 0.4938], ["Ga", 0.5, 0.0, 0.4938], ["Ga", 0.6667, 0.3333, 0.4938], ["Ga", 0.8333, 0.6667, 0.4938], ["Ga", 0.8333, 0.1667, 0.4938], ["N", 0.1667, 0.6667, 0.48], ["N", 0.3333, 1.0, 0.48], ["N", 0.1667, 0.1667, 0.48], ["N", 0.3333, 0.5, 0.48], ["N", 0.5, 0.8333, 0.48], ["N", 0.5, 0.3333, 0.48], ["N", 0.6667, 0.6667, 0.48], ["N", 0.8333, 1.0, 0.48], ["N", 0.6667, 0.1667, 0.48], ["N", 0.8333, 0.5, 0.48], ["N", 0.0, 0.8333, 0.48], ["N", 1.0, 0.3333, 0.48], ["Ga", 0.1667, 0.6667, 0.4377], ["Ga", 0.3333, 1.0, 0.4377], ["Ga", 0.1667, 0.1667, 0.4377], ["Ga", 0.3333, 0.5, 0.4377], ["Ga", 0.5, 0.8333, 0.4377], ["Ga", 0.5, 0.3333, 0.4377], ["Ga", 0.6667, 0.6667, 0.4377], ["Ga", 0.8333, 1.0, 0.4377], ["Ga", 0.6667, 0.1667, 0.4377], ["Ga", 0.8333, 0.5, 0.4377], ["Ga", 0.0, 0.8333, 0.4377], ["Ga", 1.0, 0.3333, 0.4377], ["N", 0.0, 0.5, 0.4239], ["N", 0.1667, 0.8333, 0.4239], ["N", 0.0, 0.0, 0.4239], ["N", 0.1667, 0.3333, 0.4239], ["N", 0.3333, 0.6667, 0.4239], ["N", 0.3333, 0.1667, 0.4239], ["N", 0.5, 0.5, 0.4239], ["N", 0.6667, 0.8333, 0.4239], ["N", 0.5, 0.0, 0.4239], ["N", 0.6667, 0.3333, 0.4239], ["N", 0.8333, 0.6667, 0.4239], ["N", 0.8333, 0.1667, 0.4239], ["Ga", 0.0, 0.5, 0.3816], ["Ga", 0.1667, 0.8333, 0.3816], ["Ga", 0.0, 0.0, 0.3816], ["Ga", 0.1667, 0.3333, 0.3816], ["Ga", 0.3333, 0.6667, 0.3816], ["Ga", 0.3333, 0.1667, 0.3816], ["Ga", 0.5, 0.5, 0.3816], ["Ga", 0.6667, 0.8333, 0.3816], ["Ga", 0.5, 0.0, 0.3816], ["Ga", 0.6667, 0.3333, 0.3816], ["Ga", 0.8333, 0.6667, 0.3816], ["Ga", 0.8333, 0.1667, 0.3816], ["N", 0.1667, 0.6667, 0.3678], ["N", 0.3333, 1.0, 0.3678], ["N", 0.1667, 0.1667, 0.3678], ["N", 0.3333, 0.5, 0.3678], ["N", 0.5, 0.8333, 0.3678], ["N", 0.5, 0.3333, 0.3678], ["N", 0.6667, 0.6667, 0.3678], ["N", 0.8333, 1.0, 0.3678], ["N", 0.6667, 0.1667, 0.3678], ["N", 0.8333, 0.5, 0.3678], ["N", 0.0, 0.8333, 0.3678], ["N", 1.0, 0.3333, 0.3678], ["H", 0.3333, 1.0, 0.3458], ["H", 0.1667, 0.1667, 0.3458], ["H", 0.3333, 0.5, 0.3458], ["H", 0.5, 0.8333, 0.3458], ["H", 0.6667, 0.6667, 0.3458], ["H", 0.6667, 0.1667, 0.3458], ["H", 0.8333, 0.5, 0.3458], ["H", 0.0, 0.8333, 0.3458], ["H", 1.0, 0.3333, 0.3458], ["Ga", 0.002, 0.5008, 0.999], ["Ga", 0.1679, 0.8353, 0.9995], ["Ga", 0.0004, 0.0012, 0.0005], ["Ga", 0.1642, 0.3354, 0.0013], ["Ga", 0.3375, 0.6702, 0.0007], ["Ga", 0.3318, 0.1671, 0.9994], ["Ga", 0.5011, 0.5024, 1.0], ["Ga", 0.6711, 0.8349, 0.0017], ["Ga", 0.5035, 0.0043, 0.0007], ["Ga", 0.6647, 0.3351, 0.9977], ["Ga", 0.8348, 0.6669, 0.0003], ["Ga", 0.8323, 0.1709, 0.9975], ["N", 0.1684, 0.6678, 0.0136], ["N", 0.3348, 0.0027, 0.0138], ["N", 0.1662, 0.1673, 0.0136], ["N", 0.3337, 0.5021, 0.0143], ["N", 0.5044, 0.8365, 0.014], ["N", 0.4991, 0.3334, 0.0133], ["N", 0.6693, 0.6675, 0.0142], ["N", 0.8355, 0.0052, 0.0134], ["N", 0.668, 0.172, 0.0135], ["N", 0.8336, 0.5001, 0.0126], ["N", 0.0005, 0.8345, 0.0137], ["N", 0.9978, 0.3345, 0.014], ["Ga", 0.1666, 0.6665, 0.0557], ["Ga", 0.3336, 0.0006, 0.0558], ["Ga", 0.167, 0.1668, 0.056], ["Ga", 0.3335, 0.5003, 0.0561], ["Ga", 0.5004, 0.8339, 0.0562], ["Ga", 0.5002, 0.333, 0.0555], ["Ga", 0.667, 0.6664, 0.0562], ["Ga", 0.834, 0.0019, 0.0558], ["Ga", 0.6675, 0.1681, 0.0555], ["Ga", 0.8331, 0.4994, 0.0554], ["Ga", 0.0002, 0.8334, 0.0559], ["Ga", 0.999, 0.3333, 0.0558], ["N", 0.0, 0.5, 0.0699], ["N", 0.1667, 0.8333, 0.0699], ["N", 0.0, 0.0, 0.0699], ["N", 0.1667, 0.3333, 0.0699], ["N", 0.3333, 0.6667, 0.0699], ["N", 0.3333, 0.1667, 0.0699], ["N", 0.5, 0.5, 0.0699], ["N", 0.6667, 0.8333, 0.0699], ["N", 0.5, 0.0, 0.0699], ["N", 0.6667, 0.3333, 0.0699], ["N", 0.8333, 0.6667, 0.0699], ["N", 0.8333, 0.1667, 0.0699], ["Ga", 0.0, 0.5, 0.1122], ["Ga", 0.1667, 0.8333, 0.1122], ["Ga", 0.0, 0.0, 0.1122], ["Ga", 0.1667, 0.3333, 0.1122], ["Ga", 0.3333, 0.6667, 0.1122], ["Ga", 0.3333, 0.1667, 0.1122], ["Ga", 0.5, 0.5, 0.1122], ["Ga", 0.6667, 0.8333, 0.1122], ["Ga", 0.5, 0.0, 0.1122], ["Ga", 0.6667, 0.3333, 0.1122], ["Ga", 0.8333, 0.6667, 0.1122], ["Ga", 0.8333, 0.1667, 0.1122], ["N", 0.1667, 0.6667, 0.126], ["N", 0.3333, 1.0, 0.126], ["N", 0.1667, 0.1667, 0.126], ["N", 0.3333, 0.5, 0.126], ["N", 0.5, 0.8333, 0.126], ["N", 0.5, 0.3333, 0.126], ["N", 0.6667, 0.6667, 0.126], ["N", 0.8333, 1.0, 0.126], ["N", 0.6667, 0.1667, 0.126], ["N", 0.8333, 0.5, 0.126], ["N", 0.0, 0.8333, 0.126], ["N", 1.0, 0.3333, 0.126], ["Ga", 0.1667, 0.6667, 0.1683], ["Ga", 0.3333, 1.0, 0.1683], ["Ga", 0.1667, 0.1667, 0.1683], ["Ga", 0.3333, 0.5, 0.1683], ["Ga", 0.5, 0.8333, 0.1683], ["Ga", 0.5, 0.3333, 0.1683], ["Ga", 0.6667, 0.6667, 0.1683], ["Ga", 0.8333, 1.0, 0.1683], ["Ga", 0.6667, 0.1667, 0.1683], ["Ga", 0.8333, 0.5, 0.1683], ["Ga", 0.0, 0.8333, 0.1683], ["Ga", 1.0, 0.3333, 0.1683], ["N", 0.0, 0.5, 0.1821], ["N", 0.1667, 0.8333, 0.1821], ["N", 0.0, 0.0, 0.1821], ["N", 0.1667, 0.3333, 0.1821], ["N", 0.3333, 0.6667, 0.1821], ["N", 0.3333, 0.1667, 0.1821], ["N", 0.5, 0.5, 0.1821], ["N", 0.6667, 0.8333, 0.1821], ["N", 0.5, 0.0, 0.1821], ["N", 0.6667, 0.3333, 0.1821], ["N", 0.8333, 0.6667, 0.1821], ["N", 0.8333, 0.1667, 0.1821], ["Ga", 0.0, 0.5, 0.2244], ["Ga", 0.1667, 0.8333, 0.2244], ["Ga", 0.0, 0.0, 0.2244], ["Ga", 0.1667, 0.3333, 0.2244], ["Ga", 0.3333, 0.6667, 0.2244], ["Ga", 0.3333, 0.1667, 0.2244], ["Ga", 0.5, 0.5, 0.2244], ["Ga", 0.6667, 0.8333, 0.2244], ["Ga", 0.5, 0.0, 0.2244], ["Ga", 0.6667, 0.3333, 0.2244], ["Ga", 0.8333, 0.6667, 0.2244], ["Ga", 0.8333, 0.1667, 0.2244], ["N", 0.1667, 0.6667, 0.2382], ["N", 0.3333, 1.0, 0.2382], ["N", 0.1667, 0.1667, 0.2382], ["N", 0.3333, 0.5, 0.2382], ["N", 0.5, 0.8333, 0.2382], ["N", 0.5, 0.3333, 0.2382], ["N", 0.6667, 0.6667, 0.2382], ["N", 0.8333, 1.0, 0.2382], ["N", 0.6667, 0.1667, 0.2382], ["N", 0.8333, 0.5, 0.2382], ["N", 0.0, 0.8333, 0.2382], ["N", 1.0, 0.3333, 0.2382], ["H", 0.3333, 1.0, 0.2602], ["H", 0.1667, 0.1667, 0.2602], ["H", 0.3333, 0.5, 0.2602], ["H", 0.5, 0.8333, 0.2602], ["H", 0.6667, 0.6667, 0.2602], ["H", 0.6667, 0.1667, 0.2602], ["H", 0.8333, 0.5, 0.2602], ["H", 0.0, 0.8333, 0.2602], ["H", 1.0, 0.3333, 0.2602], ["Mg", 0.8498, 0.5094, 0.9388], ["Mg", 0.1805, 0.3121, 0.7271], ["O", 0.3293, 0.7948, 0.7544], ["O", 0.7949, 0.4397, 0.7889], ["O", 0.0519, 0.2132, 0.9081], ["O", 0.3624, 0.4807, 0.6948], ["O", 0.2977, 0.9527, 0.7962], ["O", 0.871, 0.4949, 0.6975], ["O", 0.7364, 0.5426, 0.8674], ["O", 0.3331, 0.3535, 0.9152], ["Mg", 0.5104, 0.991, 0.7648], ["Mg", 0.666, 0.1819, 0.9373], ["O", 0.2565, 0.4087, 0.8555], ["Ti", 0.8278, 0.438, 0.8761], ["Ti", 0.8442, 0.6191, 0.7818], ["O", 0.6675, 0.3317, 0.646], ["Mg", 0.3415, 0.9997, 0.9438], ["O", 0.3543, 0.6787, 0.9601], ["O", 0.5241, 0.7916, 0.6993], ["O", 0.2955, 0.8081, 0.9082], ["O", 0.1786, 0.3141, 0.6453], ["Mg", 0.4801, 0.5492, 0.7855], ["O", 0.3194, 0.16, 0.9585], ["O", 0.9478, 0.2428, 0.7997], ["O", 0.0105, 0.8453, 0.7822], ["O", 0.3322, 0.1703, 0.6459], ["O", 0.4183, 0.2012, 0.8311], ["Mg", 0.8587, 0.343, 0.8168], ["O", 0.9641, 0.612, 0.8996], ["O", 0.8391, 0.6762, 0.959], ["O", 0.0101, 0.5104, 0.9587], ["Mg", 0.6621, 0.989, 0.6706], ["O", 0.0089, 0.5015, 0.6453], ["O", 0.5037, 0.6196, 0.7429], ["Ti", 0.3653, 0.6052, 0.8429], ["O", 0.0096, 0.3283, 0.6983], ["O", 0.1781, 0.4981, 0.7448], ["Mg", 0.9732, 0.8845, 0.8235], ["O", 0.8, 0.9424, 0.6947], ["O", 0.6233, 0.1358, 0.7953], ["O", 0.4836, 0.4872, 0.6445], ["O", 0.0337, 0.1443, 0.755], ["Ti", 0.7001, 0.6212, 0.8345], ["O", 0.9672, 0.4787, 0.8504], ["O", 0.8086, 0.3429, 0.9098], ["O", 0.8424, 0.1646, 0.6482], ["O", 0.6661, 0.8248, 0.6466], ["Ti", 0.2477, 0.6324, 0.775], ["O", 0.5116, 0.0052, 0.9609], ["O", 0.477, 0.0971, 0.9106], ["Mg", 0.9981, 0.9493, 0.7459], ["O", 0.8268, 0.1906, 0.9587], ["O", 0.6713, 0.6303, 0.6932], ["O", 0.5153, 0.0212, 0.6459], ["Mg", 0.921, 0.7465, 0.8797], ["O", 0.4986, 0.7085, 0.8666], ["Ti", 0.673, 0.8319, 0.7258], ["Ti", 0.3593, 0.1466, 0.7261], ["O", 0.2705, 0.3584, 0.7932], ["Ti", 0.1766, 0.8539, 0.7705], ["Mg", 0.3441, 0.6457, 0.7171], ["Mg", 0.0091, 0.1779, 0.6698], ["O", 0.4892, 0.4971, 0.9612], ["O", 0.3252, 0.6622, 0.6457], ["Mg", 0.1724, 0.986, 0.6698], ["O", 0.3701, 0.3206, 0.739], ["O", 0.9603, 0.8081, 0.6932], ["O", 0.1825, 0.5034, 0.9121], ["Mg", 0.2641, 0.0017, 0.836], ["Ti", 0.5167, 0.481, 0.7213], ["O", 0.9586, 0.6479, 0.7449], ["Ti", 0.0952, 0.2121, 0.7939], ["Ti", 0.3224, 0.3224, 0.6683], ["O", 0.9901, 0.9817, 0.6482], ["O", 0.1047, 0.0909, 0.8188], ["O", 0.8276, 0.8206, 0.9064], ["Ti", 0.5205, 0.1608, 0.6702], ["O", 0.8865, 0.6591, 0.8209], ["O", 0.6588, 0.167, 0.6897], ["Mg", 0.8365, 0.331, 0.668], ["Mg", 0.1502, 0.6327, 0.8864], ["O", 0.6777, 0.9659, 0.75], ["O", 0.1845, 0.8378, 0.9607], ["Ti", 0.8439, 0.6403, 0.7163], ["Mg", 0.151, 0.1731, 0.9419], ["Mg", 0.328, 0.4979, 0.9455], ["O", 0.1668, 0.8204, 0.6471], ["O", 0.5048, 0.5226, 0.829], ["Mg", 0.1867, 0.6792, 0.944], ["O", 0.6564, 0.3456, 0.9571], ["O", 0.8603, 0.3218, 0.744], ["Mg", 0.5284, 0.849, 0.9448], ["O", 0.2396, 0.6627, 0.8489], ["O", 0.4932, 0.3294, 0.6898], ["Ti", 0.9919, 0.4512, 0.7206], ["O", 0.6861, 0.8331, 0.9608], ["O", 0.1559, 0.3346, 0.9617], ["O", 0.8064, 0.6701, 0.6444], ["O", 0.1996, 0.9923, 0.7417], ["Mg", 0.6513, 0.4895, 0.6629], ["O", 0.5013, 0.1513, 0.7448], ["O", 0.6758, 0.4872, 0.7382], ["O", 0.1719, 0.6346, 0.6978], ["Mg", 0.3469, 0.328, 0.8301], ["Mg", 0.8488, 0.1529, 0.7616], ["Ti", 0.8386, 0.832, 0.9449], ["Mg", 0.9925, 0.3317, 0.9381], ["Mg", 0.0739, 0.6713, 0.8321], ["O", 0.1826, 0.1867, 0.6933], ["Mg", 0.4774, 0.3373, 0.942], ["O", 0.0902, 0.8473, 0.8519], ["O", 0.3793, 0.6464, 0.8006], ["Ti", 0.4534, 0.9473, 0.8909], ["Ti", 0.5538, 0.1534, 0.83], ["Ti", 0.838, 0.8255, 0.6679], ["Ti", 0.2009, 0.3627, 0.894], ["Mg", 0.685, 0.8355, 0.8813], ["O", 0.7879, 0.8028, 0.8475], ["O", 0.354, 0.0503, 0.6927], ["O", 0.9936, 0.9914, 0.9592], ["O", 0.7096, 0.2785, 0.8487], ["Mg", 0.6853, 0.3205, 0.7558], ["O", 0.8077, 0.7868, 0.7391], ["O", 0.5981, 0.9265, 0.9049], ["O", 0.4459, 0.9901, 0.8516], ["Mg", 0.4947, 0.6562, 0.6663], ["O", 0.6878, 0.6269, 0.7914], ["O", 0.1168, 0.6637, 0.7906], ["Ti", 0.1652, 0.6567, 0.6604]]}, "definitions": "The barrier for holes is the channel's valence edge less the insulator's, and that for electrons is the insulator's conduction edge less the channel's. By our own rule, the glass's valence edge passes over one filled level for every 20 anions, which in oxides usually puts it 0.2 to 0.7 eV under the highest, and with nitrogen can put it further. Its conduction edge passes over up to as many empty levels that are spread over fewer than ten atoms.", "run_times": ["r²SCAN and HSE06 on the channel's crystal (4 atoms): 11 s on 16 vCPUs (Intel Xeon).", "melt, quench and vibrations of the glass with PET-MAD, 6 runs (120 atoms): 4,976 to 8,808 s each on 4 vCPUs (AMD EPYC).", "r²SCAN relaxation of the glass in the DFT code, 6 runs (120 atoms): 245 to 860 s each on 16 vCPUs (AMD EPYC, Intel Xeon).", "levels of the glass in the DFT code, once with HSE06 and twice with dielectric-dependent PBE0, 6 runs (120 atoms): 356 to 1,437 s each on 16 vCPUs (AMD EPYC, Intel Xeon).", "melt and quench of the insulator on the channel with PET-MAD, 10 runs (297 atoms): 1,451 to 3,775 s each on 16 vCPUs (AMD EPYC).", "r²SCAN relaxation of the stack in the DFT code, 10 runs (387 atoms): 356 to 854 s each on 16 vCPUs (Intel Xeon)."]}